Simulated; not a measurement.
{"formula": "CuZnP2O7", "space_group": "P-1", "property": "relaxed structure and formation energy", "method": {"name": "r²SCAN+U (U = 3 eV on Cu)", "program": "dft", "known_error": "On oxides, oxysalts and halides of mono- and divalent Cu in our tests, each left out of the fit of its elements' energies, it missed measured formation enthalpies by 0.02 eV per atom on average. Its competing phases and elements may have used any of our builds. Put on one zero, their energies agreed within 0.13 meV per atom in nine of ten, but about one magnetic run in fifty ended in another state."}, "notes": ["A learned potential took the relaxation's first steps, and DFT finished it. No distortion of lower symmetry was looked for, except any that an order of spins or orbitals brings, so the crystal may be unstable against one.", "The hull is built from a list of measured and predicted phases of these elements, in the same method. Most of those were relaxed by a learned potential and then loosely by DFT, which in a few left the potential's cell as it was.", "The energies of the metals with a U, and of O₂, F₂ and Cl₂, each have a shift that is fitted to measured formation enthalpies.", "A label such as P1 counts that element's sites, in the structure's order.", "The formation energy is relative to Cu's fitted energy, hcp Zn, black P (measured enthalpies usually start from red P or else from white P, which lies higher) and O₂'s fitted energy.", "Its gap is called direct or indirect in the zone of the magnetic cell, which is twice as large as the crystal's primitive cell and folds its bands.", "In our tests on ten oxides and oxychlorides of divalent Cu, the gap in r²SCAN with a U missed measured ones by 0.4 eV on average, and was from 1.0 too narrow to 0.4 too wide.", "r²SCAN+U can choose the wrong magnetic order, or give one to a crystal that really has none."], "caution": "Some of these results are doubtful; see the notes after them.", "values": {"formation_energy_eV_per_atom": -2.091, "energy_above_hull_meV_per_atom": 10, "band_gap_eV": 2.65, "gap_is_direct": false, "least_direct_gap_eV": 2.68, "density_g_per_cm3": 4.1, "volume_Å3_per_atom": 11.15, "magnetic_order": "antiferromagnetic", "kind_of_order_is_decided_in_this_method": true, "net_moment_μB_per_formula_unit": 0.0, "dimensions_of_bonding": 3, "is_polar": false, "nearest_neighbours_Å": {"P–O": 1.5, "Cu–O": 1.9, "Zn–O": 1.97}, "neighbours": {"Cu": "6 O (4 at 1.90 to 2.03, 1 at 2.41 and 1 at 2.75 Å) [CuO₆ octahedron, uneven bonds, angles 80 to 98°; 1 more O at 3.25 Å]", "Zn": "5 O at 1.97 to 2.10 Å [distorted ZnO₅ trigonal bipyramid]", "P1 and P2": "4 O at 1.50 to 1.63 Å", "O1": "1 P at 1.50 Å and 1 Cu at 1.95 Å (P–O–Cu 138°)", "O2": "1 P at 1.52 Å, 1 Zn at 1.97 Å (P–O–Zn 132°) and 1 Cu at 2.75 Å", "O3": "1 P at 1.51 Å and 2 Cu at 1.90 and 2.41 Å", "O4 and O7": "1 P at 1.53 to 1.54 Å, 1 Cu at 1.94 to 2.03 Å and 1 Zn at 2.08 to 2.10 Å", "O5": "2 P at 1.58 and 1.63 Å (138° apart)", "O6": "1 P at 1.52 Å and 2 Zn at 2.05 and 2.06 Å"}, "shortest_distances_of_other_pairs_Å": {"Cu–P": 3.04, "Cu–Zn": 3.1, "Zn–Zn": 3.19, "Cu–Cu": 3.22}, "lowest_mixture_of_other_formulas": [{"formula": "Cu2P2O7", "space_group": "C2/c", "share_of_atoms": 0.5, "formation_energy_eV_per_atom": -1.918, "structure_is_from": "the Materials Project"}, {"formula": "Zn2P2O7", "space_group": "Pbcm", "share_of_atoms": 0.5, "formation_energy_eV_per_atom": -2.282, "structure_is_from": "the Materials Project"}], "energy_above_that_mixture_meV_per_atom": 9}, "structure": {"cell": {"a": 6.081, "b": 6.286, "c": 7.078, "alpha": 69.54, "beta": 76.26, "gamma": 80.81}, "sites": [["Cu", "2i", 0.1605, 0.0937, 0.2774], ["Zn", "2i", 0.4406, 0.2846, 0.6999], ["P", "2i", 0.0988, 0.6396, 0.1738], ["P", "2i", 0.3426, 0.7898, 0.7349], ["O", "2i", 0.1001, 0.3952, 0.3097], ["O", "2i", 0.1322, 0.246, 0.8682], ["O", "2i", 0.1547, 0.9498, 0.6417], ["O", "2i", 0.2338, 0.785, 0.2348], ["O", "2i", 0.2485, 0.6231, 0.9553], ["O", "2i", 0.4572, 0.6301, 0.6138], ["O", "2i", 0.4887, 0.0675, 0.2425]], "relaxed_in": "r²SCAN+U (U = 3 eV on Cu)", "before_relaxation": {"source": "a calculated one from the Alexandria database", "space_group": "P-1", "cell": {"a": 6.156, "b": 6.363, "c": 7.366, "alpha": 71, "beta": 74.71, "gamma": 81.15}, "sites": [["Cu", "2i", 0.1704, 0.0957, 0.271], ["Zn", "2i", 0.4386, 0.2892, 0.6935], ["P", "2i", 0.1095, 0.639, 0.1689], ["P", "2i", 0.3367, 0.791, 0.7339], ["O", "2i", 0.1213, 0.3982, 0.2958], ["O", "2i", 0.1243, 0.2561, 0.8572], ["O", "2i", 0.1444, 0.9417, 0.6547], ["O", "2i", 0.2444, 0.7854, 0.2278], ["O", "2i", 0.2547, 0.6282, 0.9502], ["O", "2i", 0.4505, 0.6314, 0.6124], ["O", "2i", 0.4941, 0.0575, 0.2571]]}}, "notes_on_the_results": {"notes": ["Through its 6 O, Cu shares edges with 1 Cu and 1 Zn, and corners with 1 Zn and 6 P. Through its 5 O, Zn shares edges with 1 Cu and 1 Zn, and corners with 1 Cu and 5 P. Through its 4 O, P1 shares corners with 3 Cu, 2 Zn and 1 P (P–O–P 138°). Through its 4 O, P2 shares corners with 3 Cu, 3 Zn and 1 P (P–O–P 138°).", "The crystal lies 10 meV per atom above another structure of this formula, one from the Materials Project in space group P-1 too but with its atoms arranged differently. That structure has a formation energy of −2.101 eV per atom and 10.8 Å³ per atom, and is listed with 22 atoms in its primitive cell. On its own mesh of k-points, that structure's gap is 2.3 eV in r²SCAN+U (a full calculation may find another magnetic order, and a gap that differs by about 1 eV).", "The Zn₂P₂O₇ in the mixture lies 3 meV per atom below a measured form, which is in space group C2/c (COD 2310787).", "Occupations of the d shells' natural orbitals, out of 1 for each spin, with U = 3 eV on Cu: Cu, majority 1.00 × 2, 0.99 × 3 and minority 1.00 × 3, 0.99, 0.27.", "The electrons with a U may settle in several states, and this is the lowest that a search found in this cell."]}, "run_times": {"relaxation_and_ground_state": ["The learned potential PET-MAD, first guess at the structure, which DFT may not use (22 atoms): 19 s on 4 vCPUs (AMD EPYC).", "r²SCAN+U single point, 29 runs (spin-polarised): from 7 s (22 atoms, 36 k-points, light settings) to 41 s (44 atoms, 84 k-points) on 16 vCPUs (AMD EPYC), summing to 6.5 min.", "r²SCAN+U single point (22 atoms, 36 k-points, light settings): 15 s on 4 vCPUs (AMD EPYC).", "r²SCAN+U search for the lowest filling of the orbitals (22 atoms, 12 k-points, spin-polarised, light settings): 2.0 min on 4 vCPUs (AMD EPYC).", "r²SCAN+U search for the lowest filling of the orbitals (44 atoms, 8 k-points, spin-polarised, light settings): 14 s on 16 vCPUs (AMD EPYC).", "r²SCAN+U relaxation (22 atoms, 48 k-points, spin-polarised, 7 steps): 24 s on 16 vCPUs (AMD EPYC).", "r²SCAN+U single point with band energies, 3 runs (44 atoms, 84 k-points, spin-polarised): from 59 s (bands at 30 k-points) to 1.9 min (bands at 108 k-points) on 16 vCPUs (AMD EPYC), summing to 4.2 min.", "Together these used 3.2 vCPU-hours."]}}